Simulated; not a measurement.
{"formula": "NiFeS4", "space_group": "P2_1/c", "property": "effective masses", "method": {"name": "r²SCAN without spin–orbit coupling or phonons, as the bare bands' conductivity masses, averaged over each edge's carriers at 300 K", "program": "The DFT code and BoltzTraP2 26.3.1", "known_error": "We have no test on magnets, whose masses depend strongly on the functional."}, "notes": ["A carrier's mass is the harmonic mean over directions.", "The distance to the next band is the least at one k-point, among the states within 0.1 eV of the edge.", "The moments are held in their order, which a real crystal may have lost at 300 K. Another order, even of nearly the same energy, can halve or double a heavy mass.", "Coordinates of k are in the reciprocal axes of the conventional cell.", "The remaining notes are on the crystal's structure and ground state.", "r²SCAN's large moments can open a gap in a chalcogenide or pnictide of Fe, Co or Ni that is really a metal, as FeSe is, though a real gap may also be over twice as wide.", "r²SCAN can choose the wrong magnetic order, or give one to a crystal that really has none."], "caution": "Some of these results are doubtful; see the notes after them.", "values": {"electron_mass_mₑ": 1.3, "electron_masses_by_direction_mₑ": {"along b": 1.2, "at 20° from [101]": 1.2, "at 20° from [10−1]": 1.6}, "electron_density_of_states_mass_mₑ": 1.5, "effective_density_of_conduction_states_at_300_K_per_cm3": 4.5e+19, "conduction_bottom_at": "zone-boundary point k = (0.5, 0.5, 0.5)", "distance_to_the_next_conduction_band_of_its_spin_eV": 0.11, "hole_mass_mₑ": 1.4, "hole_masses_by_direction_mₑ": {"along b": 1.1, "at 17° from [10−1]": 1.3, "at 17° from [101]": 2.4}, "hole_density_of_states_mass_mₑ": 1.9, "effective_density_of_valence_states_at_300_K_per_cm3": 6.8e+19, "valence_top_at": "zone-boundary point k = (0, 0.5, 0)", "distance_to_the_next_valence_band_of_its_spin_eV": 0.52}, "structure": {"cell": {"a": 5.556, "b": 5.537, "c": 5.532, "beta": 89.83}, "sites": [["Ni", "2a", 0, 0, 0], ["Fe", "2d", 0.5, 0, 0.5], ["S", "4e", 0.1187, 0.1037, 0.6039], ["S", "4e", 0.4001, 0.6173, 0.6176]], "relaxed_in": "r²SCAN", "starting_structure": "a calculated one from the Materials Project"}, "ground_state": {"method": "r²SCAN", "program": "dft", "energy_above_hull_meV_per_atom": 14, "magnetic_order": "antiferromagnetic"}, "notes_on_the_results": {"notes": ["HSE06 puts the conduction bottom at Γ, so the electrons' masses may differ from these.", "The gap of these bands, 0.69 eV, is well under HSE06's, 2.01, but HSE06 can overstate the gaps of such compounds, so either may be the nearer."]}, "run_times": {"this_property": ["r²SCAN single point with band energies, 5 runs (12 atoms, 250 k-points, spin-polarised): from 30 s (bands at 320 k-points) to 36 s (bands at 265 k-points) on 16 vCPUs (AMD EPYC), summing to 2.8 min.", "BoltzTraP2, band interpolation and Boltzmann transport (12 atoms, 10 bands, 676 irreducible k-points): 15 s on 4 vCPUs (AMD EPYC).", "Together these used 45 vCPU-minutes."]}}